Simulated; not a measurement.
{"property": "core-level binding energies and their shifts (XPS)", "surface": "hydroxylated α-Al₂O₃(0001), with 15.3 bridging OH per nm²", "species": "SiF4 (silicon tetrafluoride), adsorbed whole. Its Si is bonded to 1 O of the surface. It accepts 5 hydrogen bonds. Within the slab 1 Al–O bond opened.", "structure_from": "r²SCAN+rVV10 in our DFT code relaxed it, after a search with a learned potential. It's a structure in which the adsorbate stays whole, but not the lowest.", "series": ["Core levels after adsorption of SiFx on hydroxylated α-Al₂O₃(0001), with 15.3 bridging OH per nm², changing the number of F", "Core levels after adsorption of the compounds SiX4 on hydroxylated α-Al₂O₃(0001), with 15.3 bridging OH per nm², changing the ligands", "Core levels after adsorption of the compounds MF4 on hydroxylated α-Al₂O₃(0001), with 15.3 bridging OH per nm², changing the central atom M", "Core levels after adsorption of SiF4 on hydroxylated crystalline oxides, changing the oxide", "Core levels after adsorption of SiF4 on the metals, nitrides and oxides that meet in selective deposition, changing the surface", "Core levels after adsorption of SiF4 on α-Al₂O₃(0001), changing how the surface is ended"], "slab": "The slab was cut from the bulk crystal, with 4 Al–O₃–Al layers, of which the lowest is held. Each outer Al was replaced by three H. Its back is bare and relaxed. Here its cell has 49 Al, 84 O, 21 H, Si and 4 F in all, on 1.37 nm², which makes 0.73 of the added species per nm².", "definition": "A binding energy is the energy that takes one electron out of that atom's core shell, with the other electrons relaxed and the nuclei held, as in the main line of an X-ray photoelectron spectrum (XPS). It counts from the clean face's vacuum level, with the substrate's own lines held where they are on the clean face, as spectra are aligned in practice. A measured spectrum counts from the sample's Fermi level, and so lies several eV lower, so it's the distances between the lines here, the substrate's included, that compare with one. A shift is this line less the other, so that a positive one is a higher binding energy. Its initial-state part is the change in the depth of the shell's Kohn–Sham level without a hole, and its final-state part is the rest, which is negative where the hole is better screened. Satellites, multiplets and vibrations are left out.", "method": "Plane-wave PAW DFT in VASP 6.6.1, in r²SCAN, HSE06 and PBEsol, all on that one structure, with a cutoff of 450 eV, real-space projectors, Gaussian smearing of 0.05 eV, the Γ point, and the Coulomb kernel cut off across the vacuum. The PAW files are Al_GW, O, H, Si_GW and F. Each energy is the difference of two self-consistent total energies, with and without the hole (ΔSCF). The hole is spherical and has no spin, and the rest of the core is frozen. The runs have no spin. The electron leaves the slab. Our own classical correction turns the thin slab, with a hole in every cell, into a thick solid with one hole. It treats the hole as a charge in a layered dielectric (after Komsa and Pasquarello, Phys. Rev. Lett. 110, 095505, 2013), whose permittivity is the slab's own answer to a field in r²SCAN. With a hole the bands' fillings are held, with few or no empty bands, so VASP's warnings of too few bands and of their order are expected. The energy is minimised until a step gains under 3 meV, or for at most 16 steps (twice, if those still gain over 30), in PBEsol from the ground state's orbitals, and then in each other functional from the last one's. That aims at the state which grows out of the ground state, though where the hole pulls an empty level down, electrons can drift into it. Charges are Bader's, from critic2, and count the hole's own. They're only a rough guide to a shift, since a hole makes its atom's basin swell, and the border between two atoms of one element moves easily. So a species' gain of Bader electrons overstates what the hole draws from the slab, most of all where its atom is bonded to the surface. A bond here is a distance within about 0.4 Å of the sum of two covalent radii.", "scale": "The calculation gives only differences, so each functional is made to match one measured line of each element, which no shift depends on: Si 2p3/2 at 107.1 eV in SiH4 gas (our estimate from the 107.3 eV that Ozaki et al., 2016 give for Si 2p, which we take for the doublet's centre); F 1s at 694.31 eV in HF gas (as given by Beach, 1985); O 1s at 539.9 eV in H2O gas (as given by Ozaki et al., 2016); Al 2p3/2 at 72.7 eV from the Fermi level in aluminium (as given by Preobrajenski et al., 2021), with HSE06 made to match r²SCAN on AlCl3 gas instead. ", "known_errors": "Our lab check was on OH, water and small molecules on oxides, half of them on TiO₂. r²SCAN missed 14 measured shifts between two lines of one element in one sample by 0.30 eV on average, or 11% of their mean size (HSE06 by 0.31 eV and PBEsol by 0.29 eV), and by 1.1 at most, and had the right sign in 14 of the 14 of 0.2 eV or more. It missed 4 distances between lines of unlike elements by 0.34 eV on average, or 0.16% (HSE06 by 0.26 eV and PBEsol by 0.53 eV), and by 0.5 at most. That met our own marks. It had no case like this one, with such a species on this sort of substrate, so these values' errors may be larger. The scale of Al is set in a metallic crystal, and carries over to other materials less well. On such scales r²SCAN's binding energies of gases were off from measurements by -0.1 to +0.1 eV for Sn, -1.2 to -0.3 eV for Ti, -1.1 to -0.3 eV for Cr, +0.3 to +0.4 eV for Fe and +0.2 to +0.9 eV for Co (at most 0.3%), and no other element was tested. A distance between such a line and another element's has that error too, and shifts between like compounds should be surer. On the molecules by which we chose the PAW files, r²SCAN's shifts differed on average from those of all-electron PySCF, whose whole core relaxes, by 0.18 eV for Si (7%; 6 molecules; 0.11 eV in the final-state part alone), 0.03 eV for F (3%; 8 molecules; 0.01 eV in the final-state part alone), 0.03 eV for O (2%; 8 molecules; 0.05 eV in the final-state part alone) and 0.15 eV for Al (6%; 6 molecules; 0.09 eV in the final-state part alone). In tests on a few insulators and semiconductors, a line moved by 0.03 eV on average and 0.16 at most with the holes twice as far apart, at the same coverage (21 holes, in PBEsol); by 0.03 eV on average and 0.10 at most with a thicker slab (9 holes, in PBEsol); by 0.01 eV on average and 0.08 at most with a finer k-mesh (15 holes, in PBEsol); by 0.03 eV on average and 0.13 at most with a cutoff of 600 eV and exact projectors (9 holes, in r²SCAN). Between our thin slabs of one compound, the distance of the substrate's own lines from each other varies by up to about 0.4 eV (0.7 in SrTiO₃). No shift of a surface species from a free molecule was checked against measurements, and such a one also has the error of the face's vacuum level. The lines are for this coverage, and include the field of the species in the other cells. In three PBEsol tests outside metals, a quarter of the coverage moved a line by 0.14 to 0.37 eV, or 14 to 27% of the species' change to the vacuum level. A line also depends on its structure: bonds 0.02 Å shorter moved one molecule's Hf 4f by 0.22 eV.", "substrate": {"about": "Its own lines are of a hole on one atom near the clean slab's middle, which is only 4 Å under its outermost atoms, moved by their initial-state shifts to the mean of that element's atoms there.", "binding_energy_eV": {"Al 2p3/2": {"r²SCAN": 77.52, "HSE06": 77.42, "PBEsol": 77.28}, "O 1s": {"r²SCAN": 534.24, "HSE06": 534.16, "PBEsol": 534.34}}, "standard_deviation_of_those_atoms'_levels_in_r²SCAN_eV": {"Al": 0.13, "O": 0.04}, "electronic_permittivity_in_the_slab's_middle_in_r²SCAN": 3.1, "change_of_the_vacuum_level_from_the_clean_face's_in_r²SCAN_eV": 1.11}, "lines": [{"line": "Si 2p3/2", "atom": "Si1", "which_is": "Si in SiF4, bonded to 4 F, and to O of the surface", "atoms_like_it_with_itself": 1, "bond_lengths_ang": {"F": [1.62, 1.62, 1.67, 1.68], "surface O": [1.72]}, "height_over_the_clean_face's_outermost_heavy_atom_ang": 2.0, "binding_energy_eV": {"r²SCAN": 108.37, "HSE06": 108.41, "PBEsol": 108.07}, "shifts": [{"from": "free SiF4's Si bonded to 4 F", "eV": {"r²SCAN": -3.5, "HSE06": -3.57, "PBEsol": -3.53}, "initial-state_part_in_r²SCAN_eV": -1.84, "final-state_part_in_r²SCAN_eV": -1.66}], "in_r²SCAN": {"bader_charge_without_and_with_the_hole_e": [3.27, 3.55], "species'_gain_of_bader_electrons_with_the_hole": 0.25, "correction_for_the_hole's_images_already_included_eV": 2.45}}, {"line": "F 1s", "atom": "F2", "which_is": "F in SiF4, bonded to Si", "atoms_like_it_with_itself": 4, "bond_lengths_ang": {"Si": [1.68]}, "hydrogen_bonds": ["accepted from O, 1.84 Å from the H", "accepted from O, 1.76 Å from the H"], "height_over_the_clean_face's_outermost_heavy_atom_ang": 2.1, "binding_energy_eV": {"r²SCAN": 690.19, "HSE06": 690.09, "PBEsol": 690.21}, "shifts": [{"from": "free SiF4's F bonded to Si", "eV": {"r²SCAN": -4.38, "HSE06": -4.47, "PBEsol": -4.32}, "initial-state_part_in_r²SCAN_eV": -2.76, "final-state_part_in_r²SCAN_eV": -1.62}], "in_r²SCAN": {"bader_charge_without_and_with_the_hole_e": [-0.84, -0.03], "species'_gain_of_bader_electrons_with_the_hole": 0.12, "range_of_the_like_atoms'_initial-state_shifts_from_this_one_eV": [-0.23, 0.15], "correction_for_the_hole's_images_already_included_eV": 2.45}}, {"line": "O 1s", "atom": "O3", "which_is": "surface O bonded to H and Al, and to Si of the species", "atoms_like_it_with_itself": 1, "bond_lengths_ang": {"H": [1.01], "Al": [1.98], "species Si": [1.72]}, "hydrogen_bonds": ["donated to O, 1.69 Å from the H"], "height_over_the_clean_face's_outermost_heavy_atom_ang": 0.3, "binding_energy_eV": {"r²SCAN": 537.21, "HSE06": 537.16, "PBEsol": 537.13}, "shifts": [{"from": "the substrate's own line", "eV": {"r²SCAN": 2.97, "HSE06": 3.0, "PBEsol": 2.79}, "initial-state_part_in_r²SCAN_eV": 2.31, "final-state_part_in_r²SCAN_eV": 0.66}], "in_r²SCAN": {"bader_charge_without_and_with_the_hole_e": [-1.55, -0.94], "correction_for_the_hole's_images_already_included_eV": 2.25}}], "agreement_of_the_functionals": {"shifts_whose_sign_they_agree_on": 3, "shifts_whose_sign_they_disagree_on": 0, "their_mean_span": "0.14 eV, or 4% of the shifts' mean size"}, "clean_face's_top_atoms'_binding_energies_in_r²SCAN_eV": ["O bonded to H and 2 Al, 0.0 Å deep: 535.89", "O bonded to 4 Al, 2.2 Å deep: 534.48"], "structure": {"about": "In Å, with z along the outward normal. The atoms with lines are numbered, and the rest of the species and the slab's nearest atoms follow.", "cell_ang": [[12.576, 0.0, 0.0], [-6.288, 10.891, 0.0], [0.0, 0.0, 20.0]], "atoms": ["Si1 0.00 0.00 0.00", "F2 -1.60 0.52 0.10", "O3 0.05 0.04 -1.72", "F 0.44 1.44 0.60", "F -0.49 -1.43 0.57", "F 1.58 -0.52 0.18", "H 0.91 0.52 -1.95", "H -2.60 -0.09 -1.21", "H -1.73 1.82 -1.18", "H 1.92 -1.76 -1.20", "Al 0.21 -1.50 -2.94", "H 2.83 0.29 -1.18", "H -0.67 -2.77 -1.15", "H 0.98 2.85 -1.15", "Al -1.69 0.65 -3.36", "O 2.60 0.54 -2.08", "O -2.74 -0.34 -2.13", "O 1.75 -1.97 -2.12", "O -1.82 2.04 -2.11", "O 1.29 -0.49 -4.15", "O -0.94 -2.56 -2.05", "O 0.84 2.75 -2.10", "O -1.17 -0.95 -4.14", "O -0.43 1.74 -4.18", "Al 2.91 -0.96 -3.27", "Al -0.70 3.21 -2.92"]}, "run_times": ["the ground state of a slab in VASP, in PBEsol and then r²SCAN and then HSE06, with its answer to a field (159 atoms): 1,672 s on 16 vCPUs (AMD EPYC).", "a core hole of a slab in VASP, in PBEsol and then r²SCAN and then HSE06, 3 runs (159 atoms): 825 to 1,201 s each on 16 vCPUs (AMD EPYC)."]}